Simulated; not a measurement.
{"material": "amorphous Al₂O₃", "defect": "In in place of Al", "method": "These results are calculated by density functional theory, in the hybrid HSE06 unless a key names another functional. The film is modelled by 6 periodic cells, with no surface, which were chosen from 8 for a low energy and a wide gap. First the learned potential PET-MAD-S 1.6 quenched them from the melt at about 60 K/ps, with springs to keep hot anions from pairing. r²SCAN then aged each by keeping whichever of over 100 local disturbances lowered it, and r²SCAN+rVV10 relaxed it to zero stress. Plain r²SCAN then relaxed its atoms once more. Each site is a random Al atom of a cell. The film only relaxes about the defect, and isn't melted or annealed with it, so an impurity that was there during growth may be bonded otherwise. Our plane-wave PAW DFT code relaxed each charge at fixed volume and spin, first in r²SCAN (500 eV) from distorted starts and from the neighbouring charges' structures, and then in HSE06 (450 eV) from the best of those, at the k-point (¼, ¼, ¼), with Γ too for the band edges. Spin–orbit coupling and zero-point motion are left out. Charged cells have Kumagai and Oba's correction, and vertical levels that of Gake et al., both in our own code, with the film's dielectric constants from perturbation theory in r²SCAN, at Γ in one to three of its cells.", "known_error": "In our tests, mostly on vacancies, H and main-group guests in oxides and nitrides, a site's thermodynamic level in HSE06 moved by 0.05 eV in VASP at the same structures (root mean square), by 0.2 in a cell four times as large, and by 0.2 with 60% more starts, which moved a mean of six sites by 0.1. Most hardly moved, and a few by 1 eV or more. Those starts moved HSE06's vertical levels by 0.4 eV, and formation energies in both HSE06 and r²SCAN by 0.2, apart from two sites in Si₃N₄. Where we compared them, HSE06's gaps of such cells lay from about 1.5 eV under measured ones (SiO₂ and AlN) to about 1 over (Nb₂O₅), so whether a level near an edge is in a real film's gap isn't settled.", "check_against_measurements": "In HSE06, eleven vertical levels in amorphous oxides were 0.9 eV from measured absorption, photoemission and detrapping energies (root mean square), which misses our bar of 0.6, though an absorption also has the attraction that these leave out. The error in a change was 1.2 eV, against 2.1 for predicting none. HSE06's thermodynamic levels in two silicate glasses failed against redox potentials in melts: under 80% of pairs were in order, and changes were worse than predicting none. A melt compensates each charge and these cells don't, and the errors follow the defect's charge, by about 1 eV for each unit.", "definitions": "A level is the Fermi level at which two relaxed charges are equal in energy, whatever barrier lies between them. A vertical level keeps the atoms of its first charge, and has no attraction between electron and hole. Each method's edges are its own highest filled and lowest empty levels of the same cell with nothing added. They can be tail states, and they and the film's own traps can lie on the miscoordinated atoms that a fast quench leaves. U is the level at which a charge gains an electron less that at which it loses one. It is given only at sites where every carrier is on or beside the defect, and the spin on the In changes in both steps with no bond between anions made or broken, so its mean needn't be the difference of the mean levels. A carrier counts as spread if under about half of it lies in a sphere of 15 atoms' volume. So small a cell can't hold a shallow, hydrogen-like state. A state with no unpaired electron is spin-restricted. Each method has its own state of each charge, which is the lowest that it found, except that one with a spread carrier has to be 0.7 eV lower to count, and one with a carrier trapped elsewhere 0.5 eV. Charges that weren't tried can be lower, as the film itself can trap further carriers. A bond is any contact within 0.45 Å of the covalent radii's sum that no third atom bridges at over 80°. Formation energies have the Fermi level at the method's own valence edge, and exchange atoms with tetragonal In and fcc Al. They leave out what the glass itself gained, where undoing the defect shows a gain. If the In held all the change, its formal valence would be the charge plus 3. An atom's spin or share is that in its Voronoi cell.", "charges_tried": ["+1", "0", "−1", "−2"], "site": "5 of 6", "place_angstrom": [5.78, 2.25, 10.0], "bonds_of_the_Al_that_was_there_in_r2scan": "O at 1.74, O at 1.75, O at 1.75, O at 1.78 Å", "the_host_cells_atoms_by_number_of_bonds_in_r2scan": {"Al": {"4": 24, "5": 18, "6": 2}, "O": {"2": 4, "3": 58, "4": 4}}, "structure_before_relaxing_made_from_the_r2scan_host": {"lattice_angstrom": [[10.76, 0.053, -0.124], [0.053, 10.451, 0.085], [-0.123, 0.085, 10.452]], "positions_angstrom": {"Al1": [5.57, 2.21, 2.63], "Al2": [6.56, 7.58, 10.44], "Al3": [8.26, 2.24, 7.97], "Al4": [1.29, 0.27, 4.81], "Al5": [3.82, 8.8, 1.04], "Al6": [1.55, 2.89, 6.32], "Al7": [9.18, 9.46, 0.87], "Al8": [4.74, 8.93, 8.48], "Al9": [1.46, 7.59, 5.53], "Al10": [5.71, 5.03, 8.74], "Al11": [4.79, 2.95, 6.31], "Al12": [0.52, 2.79, 3.82], "Al13": [7.01, 4.79, 1.19], "Al14": [9.42, 7.19, 7.05], "Al15": [5.37, 8.27, 4.06], "Al16": [2.75, 3.85, 2.06], "Al17": [10.48, 10.25, 8.64], "Al18": [10.44, 5.08, 5.86], "Al19": [2.83, 6.94, 2.74], "Al20": [4.54, 10.47, 5.92], "Al21": [7.46, 10.22, 8.78], "Al22": [10.41, 4.63, 1.31], "Al23": [8.62, 9.51, 6.16], "Al24": [3.4, 6.16, 10.21], "Al25": [3.14, 4.82, 4.74], "Al26": [3.12, 3.59, 9.37], "Al27": [2.93, 1.21, 8.31], "Al28": [8.92, 5.18, 9.27], "Al29": [6.13, 7.31, 6.44], "Al30": [8.54, 0.95, 3.16], "Al31": [6.01, 5.14, 3.85], "Al32": [3.06, 6.56, 7.48], "Al33": [6.32, 10.14, 1.97], "Al34": [1.05, 0.19, 1.58], "Al35": [1.97, 8.87, 8.66], "Al36": [7.49, 4.44, 6.65], "Al37": [0.41, 7.01, 9.93], "Al38": [7.26, 1.35, 5.45], "Al39": [3.32, 0.72, 3.01], "Al40": [8.61, 3.69, 3.66], "Al41": [7.81, 7.52, 2.64], "Al42": [0.09, 2.44, 9.64], "Al43": [0.0, 8.19, 3.4], "O44": [5.49, 1.46, 5.67], "O45": [1.37, 1.04, 3.14], "O46": [6.76, 8.82, 3.2], "O47": [6.01, 1.39, 1.1], "O48": [0.59, 1.65, 5.54], "O49": [2.71, 6.13, 5.79], "O50": [1.42, 7.17, 3.69], "O51": [3.29, 5.27, 3.04], "O52": [8.05, 2.66, 6.27], "O53": [7.42, 4.56, 4.71], "O54": [8.45, 0.11, 4.7], "O55": [7.04, 1.45, 9.08], "O56": [8.14, 3.91, 8.41], "O57": [0.55, 8.76, 9.71], "O58": [2.18, 8.19, 7.05], "O59": [5.66, 6.67, 4.78], "O60": [8.12, 8.06, 0.96], "O61": [2.06, 6.72, 9.09], "O62": [5.58, 8.93, 0.88], "O63": [3.78, 5.03, 8.49], "O64": [10.69, 9.37, 1.88], "O65": [9.83, 6.63, 8.74], "O66": [9.94, 9.14, 7.24], "O67": [5.09, 0.41, 3.1], "O68": [5.96, 3.98, 10.24], "O69": [1.73, 2.61, 9.02], "O70": [7.2, 2.04, 3.66], "O71": [0.63, 9.15, 4.82], "O72": [3.06, 0.19, 4.79], "O73": [4.6, 7.49, 7.51], "O74": [3.69, 2.42, 2.53], "O75": [8.96, 9.92, 9.63], "O76": [0.31, 1.04, 0.32], "O77": [3.44, 9.02, 9.66], "O78": [9.87, 1.58, 8.32], "O79": [6.56, 5.89, 7.41], "O80": [1.49, 0.12, 8.21], "O81": [6.68, 6.2, 2.35], "O82": [2.82, 10.17, 1.64], "O83": [3.09, 4.43, 0.42], "O84": [3.17, 2.38, 6.88], "O85": [5.46, 9.03, 5.64], "O86": [3.96, 8.22, 3.06], "O87": [7.87, 7.94, 6.38], "O88": [8.11, 0.08, 1.75], "O89": [8.69, 4.37, 1.95], "O90": [10.12, 4.03, 10.1], "O91": [0.2, 6.18, 1.0], "O92": [7.58, 5.92, 10.23], "O93": [5.14, 6.53, 10.01], "O94": [4.21, 10.43, 7.67], "O95": [2.98, 7.2, 1.03], "O96": [8.94, 5.47, 6.64], "O97": [10.19, 4.22, 4.36], "O98": [4.72, 4.14, 5.0], "O99": [0.75, 4.2, 7.04], "O100": [7.59, 0.22, 7.0], "O101": [0.03, 6.78, 6.06], "O102": [9.26, 7.51, 3.5], "O103": [5.93, 3.94, 2.46], "O104": [5.82, 3.59, 7.51], "O105": [4.11, 2.1, 9.4], "O106": [0.99, 3.67, 2.22], "O107": [6.44, 8.82, 8.99], "O108": [2.01, 3.51, 4.68], "O109": [9.7, 2.19, 3.15], "In110": [5.78, 2.25, 10.0]}}, "gap_in_hse06_ev": 5.31, "gap_in_r2scan_ev": 4.22, "levels": [{"charges": "+1/0", "above_valence_edge_in_hse06_ev": 0.27, "below_conduction_edge_in_hse06_ev": 5.04, "above_valence_edge_in_r2scan_ev": -0.44, "notes_on_hse06": ["Here the spin changes on the atoms beside the In, and hardly on the In itself."]}, {"charges": "0/−1", "above_valence_edge_in_hse06_ev": 5.17, "below_conduction_edge_in_hse06_ev": 0.14, "above_valence_edge_in_r2scan_ev": 4.2}, {"charges": "−1/−2", "above_valence_edge_in_hse06_ev": 4.87, "below_conduction_edge_in_hse06_ev": 0.44, "above_valence_edge_in_r2scan_ev": 4.03}, {"charges": "0/−2", "above_valence_edge_in_hse06_ev": 5.02, "below_conduction_edge_in_hse06_ev": 0.29, "above_valence_edge_in_r2scan_ev": 4.11}], "vertical_levels": [{"from_charge": "+1", "to_charge": "0", "above_valence_edge_in_hse06_ev": 2.08, "below_conduction_edge_in_hse06_ev": 3.23}, {"from_charge": "−1", "to_charge": "0", "above_valence_edge_in_hse06_ev": 3.08, "below_conduction_edge_in_hse06_ev": 2.24}, {"from_charge": "−2", "to_charge": "−1", "above_valence_edge_in_hse06_ev": 3.23, "below_conduction_edge_in_hse06_ev": 2.09}], "u_by_charge_in_hse06_ev": {"−1": -0.3}, "states_in_hse06": [{"charge": "+1", "unpaired_electrons": 1, "carriers": "on or beside the defect", "lowest_of_the_charges_tried_at_fermi_levels": "below 0.27 eV", "formation_energy_in_r2scan_ev": 5.22, "correction_included_in_hse06_ev": 0.36, "bonds_of_the_added_In": "O at 1.98, O at 2.01, O at 2.01, O at 2.13, O at 2.19 Å", "atoms_with_most_spin": [{"atom": "O47", "spin": 0.49, "from_the_added_atom_angstrom": 2.1, "bonds": "Al at 1.83, Al at 1.88, In at 2.13 Å"}, {"atom": "O67", "spin": 0.46, "from_the_added_atom_angstrom": 4.1, "bonds": "Al at 1.83, Al at 1.88, Al at 1.96 Å"}], "other_minima": [{"uncorrected_energy_over_this_in_hse06_ev": -0.41, "unpaired_electrons": 1, "carriers": "some trapped elsewhere in the film"}], "unpaired_electrons_tried_in_either_method": [1], "starts": {"HSE06": 3, "r²SCAN": 10}, "largest_force_ev_per_angstrom": 0.018, "relaxed_positions_of_atoms_that_moved_over_0.15_angstrom": {"Al18": [10.57, 5.24, 5.79], "Al26": [2.86, 3.63, 9.28], "Al33": [6.42, 10.02, 1.98], "Al36": [7.66, 4.48, 6.57], "Al40": [8.75, 3.84, 3.62], "O47": [5.92, 1.27, 1.25], "O52": [7.87, 2.66, 6.32], "O55": [7.23, 1.32, 9.15], "O67": [5.05, 0.39, 2.95], "O68": [5.95, 4.15, 10.34], "O69": [1.48, 2.71, 8.7], "O70": [7.09, 1.92, 3.71], "O79": [6.46, 5.66, 7.28], "O97": [10.3, 4.34, 4.32], "O99": [0.97, 4.45, 6.92], "O104": [5.53, 3.34, 7.88], "O105": [3.61, 2.03, 9.59], "In110": [5.6, 2.25, 9.78]}}, {"charge": "0", "unpaired_electrons": 0, "lowest_of_the_charges_tried_at_fermi_levels": "above 0.27 eV and below 5.02 eV", "formation_energy_in_r2scan_ev": 4.77, "bonds_of_the_added_In": "O at 1.99, O at 2.02, O at 2.02, O at 2.03, O at 2.26 Å", "unpaired_electrons_tried_in_either_method": [0], "starts": {"HSE06": 2, "r²SCAN": 9}, "largest_force_ev_per_angstrom": 0.012, "relaxed_positions_of_atoms_that_moved_over_0.15_angstrom": {"Al18": [10.51, 5.21, 5.74], "Al26": [2.89, 3.61, 9.28], "Al36": [7.63, 4.49, 6.57], "O55": [7.24, 1.35, 9.07], "O68": [5.89, 4.2, 10.33], "O69": [1.5, 2.74, 8.68], "O79": [6.45, 5.7, 7.28], "O99": [0.92, 4.45, 6.89], "O104": [5.55, 3.37, 7.87], "O105": [3.65, 2.02, 9.55], "In110": [5.65, 2.26, 9.83]}}, {"charge": "−1", "unpaired_electrons": 1, "carriers": "on or beside the defect", "formation_energy_in_r2scan_ev": 8.97, "correction_included_in_hse06_ev": 0.07, "bonds_of_the_added_In": "O at 2.04, O at 2.05, O at 2.07, O at 2.10, O at 2.33 Å", "atoms_with_most_spin": [{"atom": "In110", "spin": 0.24}, {"atom": "Al21", "spin": 0.21, "from_the_added_atom_angstrom": 2.9, "bonds": "O at 1.78, O at 1.80, O at 1.81, O at 1.82 Å"}, {"atom": "O55", "spin": 0.12, "from_the_added_atom_angstrom": 2.0, "bonds": "Al at 1.73, Al at 1.78, In at 2.04 Å"}], "unpaired_electrons_tried_in_either_method": [1], "starts": {"HSE06": 1, "r²SCAN": 10}, "largest_force_ev_per_angstrom": 0.038, "relaxed_positions_of_atoms_that_moved_over_0.15_angstrom": {"Al6": [1.48, 2.98, 6.44], "Al18": [10.45, 5.26, 5.68], "Al21": [7.41, 10.35, 8.93], "Al23": [8.45, 9.54, 6.27], "Al26": [2.91, 3.63, 9.29], "Al36": [7.62, 4.53, 6.54], "O47": [6.05, 1.32, 1.23], "O55": [7.62, 1.6, 9.32], "O56": [8.22, 4.04, 8.25], "O69": [1.49, 2.82, 8.65], "O76": [0.45, 1.12, 0.3], "O79": [6.42, 5.7, 7.29], "O96": [8.96, 5.62, 6.45], "O99": [0.78, 4.45, 6.87], "O101": [0.03, 6.93, 5.96], "O104": [5.61, 3.35, 7.81], "O105": [3.61, 2.04, 9.55], "In110": [5.68, 2.04, 9.75]}}, {"charge": "−2", "unpaired_electrons": 0, "carriers": "on or beside the defect", "lowest_of_the_charges_tried_at_fermi_levels": "above 5.02 eV", "formation_energy_in_r2scan_ev": 13.0, "correction_included_in_hse06_ev": 0.58, "bonds_of_the_added_In": "O at 2.08, O at 2.10, O at 2.10, O at 2.25, O at 2.49 Å", "unpaired_electrons_tried_in_either_method": [0, 2], "starts": {"HSE06": 1, "r²SCAN": 19}, "largest_force_ev_per_angstrom": 0.035, "relaxed_positions_of_atoms_that_moved_over_0.15_angstrom": {"Al3": [8.4, 2.3, 7.94], "Al6": [1.46, 3.0, 6.44], "Al8": [4.93, 9.25, 8.64], "Al10": [5.67, 4.88, 8.77], "Al18": [10.41, 5.26, 5.66], "Al21": [7.38, 10.38, 8.98], "Al23": [8.46, 9.56, 6.29], "Al26": [2.92, 3.65, 9.29], "Al27": [2.81, 1.22, 8.2], "Al36": [7.6, 4.52, 6.55], "O47": [6.07, 1.3, 1.25], "O55": [7.73, 1.63, 9.37], "O56": [8.26, 4.04, 8.22], "O69": [1.49, 2.85, 8.63], "O73": [4.65, 7.64, 7.64], "O76": [0.48, 1.13, 0.29], "O78": [9.99, 1.55, 8.16], "O79": [6.42, 5.72, 7.33], "O94": [4.01, 10.42, 7.57], "O96": [8.92, 5.65, 6.42], "O99": [0.71, 4.45, 6.86], "O100": [7.53, 0.32, 7.11], "O101": [0.02, 6.93, 5.95], "O104": [5.67, 3.34, 7.74], "O105": [3.59, 2.06, 9.55], "O107": [6.63, 8.67, 8.98], "In110": [5.66, 1.79, 9.69]}}]}